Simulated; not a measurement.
{"title": "Selective deposition: a molecule's loss from a full layer of Hacac [acetylacetone (enol)] on amorphous Ta₂O₅ with 4.7 OH per nm², by heat", "notation": "A star marks what is bound to the surface. Where an atom or a bond is called the face's, it may be the layer's.", "scope": "Only a few sorts of loss were searched, and “the by-product” is whatever leaves the layer. The molecule's going back as it came isn't among them. A step that takes a proton of the face's was tried only for a molecule with one nearby. No other isomer of what leaves was searched.", "series": [{"series": "Selective deposition: a molecule's loss from a layer of Hacac [acetylacetone (enol)] on each surface, by heat", "what_changes": "the surface"}, {"series": "Selective deposition: a molecule's loss from a layer of each inhibitor on amorphous Ta₂O₅ with 4.7 OH per nm², by heat", "what_changes": "the inhibitor"}], "method": {"slab": "The slab was cut from a glass that the learned potential PET-MAD-S 1.6 quenched from the melt, and that r²SCAN+rVV10 relaxed to zero stress. Its lower part is held, and carries three split water molecules. That potential placed the water, and annealed the slab, and r²SCAN+rVV10 then chose among several forms. It carries a layer of C₅H₇O₂ from Hacac, held by O–Ta bonds, in place of some of the face's OH (Hacac + OH* → C₅H₇O₂* + H₂O), with 4 in the cell, or 3.1 per nm². Learned potentials proposed that packing, and it's full by our own criterion. For each sort of loss up to three molecules were tried, from the half that the potential finds better held (or the nearest pairs, for a disulfide), and the easiest is given. A weaker one may go sooner, and the last ones later. For this record DFT relaxed all but the 49 held atoms of the slab's 150 (Ta₂₄C₂₀H₃₆O₇₀), in a periodic cell of 11.13 by 11.42 Å at 92° (1.27 nm²) that is 32.5 Å high.", "dft": "Plane-wave PAW DFT, with a cutoff of 540 eV (around which the plane waves fade out), the Γ point alone, Gaussian smearing of 0.01 eV and a dipole correction. Each gas is one molecule in a box, at the same cutoff. Structures were converged on r²SCAN+rVV10's own forces, to 0.03 eV/Å unless a doubt says otherwise, by our optimiser, in which a learned potential only chooses the next point. Each energy is then a single point with a search for lower electronic states, magnetic ones included. The values in HSE06-D3(BJ), optB88-vdW, rev-vdW-DF2 and ωB97M-V are such single points on r²SCAN+rVV10's structures, and not those methods' own minima or saddles.", "search_for_reactions": "The sorts of reaction were chosen by rule, from the molecule's groups and the face's sites. Each was searched with the potential PET-MAD (PET-MAD-S 1.6, learned from r²SCAN without spin), with D3(BJ) added, from many conformers at a few sites of each kind, by climbing from half-made bonds and by driving them. DFT followed the likeliest paths of the likeliest sorts, going by their tops and by how firmly their products are held. A product is its own path's, and a lower one may lie at another site. A saddle has a negative curvature in DFT, and was followed down on both sides. No barrier was searched for between the layer and a path's own start. A lower path, or another reaction altogether, may exist.", "warnings": "The optimiser's points go through the program's interface for dynamics, which can warn of a trajectory's energy whenever the search jumps to an unrelated structure. A real change of electronic state at a given structure shows against its single point, and is then listed as a doubt.", "states": "All of these are r²SCAN+rVV10's, unless a key names another method. An atom's number is its place in the cell, and a bonded neighbour is any atom within about 1.3 times the sum of the covalent radii, which at a saddle can be a mere contact. Energies count from the surface before the step, with any arriving gas far away. An imaginary wavenumber is from DFT's curvature along a direction that the optimiser's model gave, so its size is a lower limit. A slab's gap and edges are those of the whole thin slab at its k-points, surface states and underside included, so they aren't the material's own. Where a molecule has no bound empty level, its LUMO is a state of its box. The dipole is the whole cell's, and is positive where its positive end is on top. Lists of vibrations hold the other atoms still, and so can give a smaller imaginary one. Positions are those of the molecule and the atoms that hold it, with the vacuum along +z."}, "known_errors": ["This method's transition states missed our check against measurements: r²SCAN+rVV10 put 18 of 19, mostly of small molecules on silicon and metals, lower against the gas than experiments do, and was off by 0.38 eV on average (76% of their mean size, or 3.7 decades in a rate at 250 °C), and rev-vdW-DF2 by 0.30 eV (59%). A second check judged r²SCAN+rVV10's mean errors by pass marks that we fixed beforehand. Its measurements are mostly of small molecules, and its desorptions mostly of weakly bound ones, near 200 K. The 55 free-energy barriers to desorption from metals were 22% off, mostly too high, which passes, but is no better than guessing one value for all (rev-vdW-DF2 was 30% off, mostly too low, and misses). Without Au and Ag r²SCAN+rVV10's error is 32%, which would miss. The 31 on bare oxides and graphite were 18% off, which passes (rev-vdW-DF2 was 29% off, and misses). The 20 prefactors of desorption were 1.5 decades off, mostly too high, which only just passes, but is no better than guessing one value for all. The 16 free-energy barriers to a first reaction on metals were 26% off, mostly too low, which misses (rev-vdW-DF2 was 26% off, mostly too low, and misses). The 14 free-energy barriers to a layer's decomposition on metals were 51% off, mostly too high, which misses, and is no better than guessing one value for all (rev-vdW-DF2 was 50% off, and misses). The worst was four times too high, in a perfect layer that left its fragments no free site, and 3 more layers gave no value. The 10 chances that a precursor reacts at a collision were 4.2 decades off, too high in 8, which misses, and is no better than guessing one value for all (rev-vdW-DF2 was 4.0 decades off, too high in 8, and misses). About half of those references are our estimates from the dose that saturates a face, whereas the calculation is for its best site. The 12 chances that H₂ or CH₄ reacts at a collision with a metal were 1.6 decades off, too high in 12, which passes (rev-vdW-DF2 was 1.0 decades off, too high in 10, and passes). The 43 full layers' densities were 27% off, which misses. On metals the outcome was right for 42 of 43 molecules that react on heating, and 18 of 27 that leave whole, which misses. Another 5 of its slowest cases hadn't ended. No rate was checked for a precursor of Mo, Ru or Hf, on a native oxide, or for any precursor on a layer.", "Outside the rates, energies are electronic ones, extrapolated to no smearing, with no zero-point, thermal or entropy terms and no spin–orbit coupling. They hold for this slab and coverage, and the slab's size wasn't varied for this case.", "The layer is one small, perfect patch, and its neighbours' rearranging adds noise to every energy. A molecule beside a gap, a step or an earlier loss may go much sooner. One that has made further bonds to the face or to its neighbours, which this layer leaves out, may go much later.", "These are calculated steps on ideal slabs, and no forecast of whether or where a film grows, even where the methods agree. A rule that we built on such steps called 22 of 50 published cases of selective deposition rightly (44%), where always saying “no selectivity” gets 25.", "The Ta₂O₅ slab isn't in its lowest form. The values here count from the slab as it was prepared, unless they say otherwise."], "doubts": ["This is one patch of 1.3 nm² of one glass, whose sites differ from each other and from other patches'.", "The step C₅H₇O₂* + H* → Hacac uses up a cell's 2 remaining acidic H, so by itself it can take at most 2 of its 4 molecules, and only thins the layer.", "Some of these results are doubtful; see the notes after them."], "reactions": [{"sort": "leaving with a proton of the face's", "equation": "C₅H₇O₂* + H* → Hacac", "reacting_bonds": {"where_the_path's_search_began": "with the proton of an OH bonded to one Ta, for the first molecule that was tried", "bonds_to_form": ["H93–O129"], "bonds_to_break": ["O92–H93"], "bonds_free_to_break_or_stay": ["O125–Ta76", "O129–Ta60"]}, "outcome": "One saddle was found on the path.", "doubts": ["Some of these results are doubtful; see the notes after them."], "values": [{"quantity": "energy of the highest saddle, from the surface before it", "eV": {"r²SCAN+rVV10": 1.2, "HSE06-D3(BJ)": 1.16, "optB88-vdW": 1.2, "rev-vdW-DF2": 1.11, "ωB97M-V": 1.42}, "agreement": "The slab's 5 methods with dispersion agree on the sign, and span 0.31 eV, or 26% of r²SCAN+rVV10's value."}, {"quantity": "energy of the path's last minimum, from the surface before it. It lies near or above the products apart, and no barrier between the two is known", "eV": {"r²SCAN+rVV10": 1.16, "HSE06-D3(BJ)": 1.1, "optB88-vdW": 1.16, "rev-vdW-DF2": 1.08, "ωB97M-V": 1.31}, "agreement": "The slab's 5 methods with dispersion agree on the sign, and span 0.23 eV, or 20% of r²SCAN+rVV10's value."}, {"quantity": "reaction energy with the by-product in the gas, from the surface before it", "eV": {"r²SCAN+rVV10": 1.11, "HSE06-D3(BJ)": 1.05, "optB88-vdW": 1.24, "rev-vdW-DF2": 0.93, "ωB97M-V": 1.26}, "agreement": "The slab's 5 methods with dispersion agree on the sign, and span 0.33 eV, or 30% of r²SCAN+rVV10's value."}], "states": [{"state": "the path's start", "is": "a minimum", "energy_eV": 1.16, "lengths_Å": {"H93–O129": 1.51, "O92–H93": 1.03, "O125–Ta76": 2.05, "O129–Ta60": 3.97}, "other_bonds_since_the_reactants": "Ta62–O111 formed, and Ta62–O115 parted"}, {"state": "the saddle", "is": "a saddle", "energy_eV": 1.2, "lengths_Å": {"H93–O129": 1.22, "O92–H93": 1.19, "O125–Ta76": 2.09, "O129–Ta60": 4.01}, "angles_deg": {"O92–H93–O129": 178, "Ta60–O129–H93": 78}, "imaginary_wavenumber_per_cm": 458, "bonded_neighbours_Å": {"Ta60": "O50 1.83, O69 1.92, O53 1.96, O78 1.96, O70 1.97", "Ta76": "O58 1.88, O79 1.90, O80 1.98, O55 2.00, O125 2.09, O65 2.10", "O92": "H93 1.19, Ta77 1.83", "H93": "O92 1.19, O129 1.22", "O125": "C124 1.28, Ta76 2.09", "O129": "H93 1.22, C127 1.27"}, "bader_charges_e": {"Ta60": 2.99, "Ta76": 3.07, "O92": -1.17, "H93": 0.64, "O125": -1.24, "O129": -1.19}, "gap_eV": {"r²SCAN+rVV10": 2.33, "HSE06-D3(BJ)": 3.2}, "dipole_e_Å": 0.93, "other_bonds_since_the_reactants": "Ta62–O111 formed, and Ta62–O115 parted"}, {"state": "the path's end", "is": "a minimum", "energy_eV": 1.16, "lengths_Å": {"H93–O129": 1.04, "O92–H93": 1.48, "O125–Ta76": 2.13, "O129–Ta60": 4.04}, "bonded_neighbours_Å": {"Ta60": "O50 1.83, O69 1.91, O53 1.96, O78 1.96, O70 1.98", "Ta76": "O58 1.87, O79 1.89, O80 1.98, O55 2.01, O65 2.10, O125 2.13", "O92": "Ta77 1.79", "H93": "O129 1.04", "O125": "C124 1.27, Ta76 2.13", "O129": "H93 1.04, C127 1.30"}, "bader_charges_e": {"Ta60": 2.99, "Ta76": 3.06, "O92": -1.12, "H93": 0.65, "O125": -1.23, "O129": -1.2}, "gap_eV": {"r²SCAN+rVV10": 2.37, "HSE06-D3(BJ)": 3.33}, "dipole_e_Å": 0.95, "other_bonds_since_the_reactants": "Ta62–O111 formed, and Ta62–O115 parted"}, {"state": "the surface after the step", "is": "a minimum", "bonded_neighbours_Å": {"Ta60": "O50 1.84, O69 1.90, O78 1.95, O53 1.96, O70 1.99", "Ta76": "O58 1.86, O79 1.89, O80 1.98, O55 2.00, O139 2.08, O65 2.13", "O92": "Ta77 1.74"}, "bader_charges_e": {"Ta60": 2.99, "Ta76": 3.06, "O92": -1.03}, "gap_eV": {"r²SCAN+rVV10": 3.1, "HSE06-D3(BJ)": 3.95}, "band_edges_from_the_vacuum_eV": {"r²SCAN+rVV10": {"highest_filled": -5.7, "lowest_empty": -2.6}, "HSE06-D3(BJ)": {"highest_filled": -6.21, "lowest_empty": -2.27}}, "dipole_e_Å": 0.83, "other_bonds_since_the_reactants": "Ta62–O111 and Ta76–O139 formed, and Ta62–O115 parted"}, {"state": "the leaving gas", "is": "a molecule of C₅H₈O₂", "lengths_Å": {"H93–O129": 1.03}, "bonded_neighbours_Å": {"H93": "O129 1.03", "O125": "C124 1.25", "O129": "H93 1.03, C127 1.31"}, "bader_charges_e": {"H93": 0.64, "O125": -1.2, "O129": -1.2}, "homo_lumo_gap_eV": {"r²SCAN+rVV10": 4.08, "HSE06-D3(BJ)": 4.96}}], "vibrations_at_its_top": {"method": "r²SCAN+rVV10, harmonic, with imaginary wavenumbers written as negative", "moving_atoms": "C5H8O3", "zero_point_energy_less_the_reactants_eV": -0.11, "wavenumbers_per_cm": [3191, 3154, 3138, 3122, 3098, 3049, 3027, 1633, 1590, 1518, 1487, 1469, 1459, 1446, 1434, 1376, 1374, 1263, 1255, 1247, 1050, 1040, 1038, 1021, 959, 950, 848, 813, 665, 645, 600, 547, 509, 455, 375, 318, 282, 238, 227, 207, 196, 138, 131, 127, 111, 75, 62, -378]}, "positions_Å": {"the saddle": "O50 4.20 -0.26 12.45; O53 1.55 0.87 13.75; O55 2.92 4.58 12.99; O58 1.29 6.80 12.51; Ta60 3.40 0.28 14.00; O65 0.75 3.89 13.84; O69 4.84 0.69 15.19; O70 3.31 -1.44 14.96; Ta76 1.69 5.76 14.04; Ta77 6.20 0.37 16.44; O78 3.53 2.20 13.63; O79 3.00 7.03 14.58; O80 0.10 6.58 14.91; O92 5.12 0.92 17.81; H93 4.30 1.75 17.55; C123 0.87 6.27 17.56; C124 1.83 5.18 17.17; O125 2.04 4.95 15.93; C126 2.43 4.49 18.23; C127 3.31 3.40 18.24; C128 4.04 3.13 19.53; O129 3.51 2.62 17.26; H130 1.09 7.18 17.01; H131 0.90 6.46 18.63; H132 -0.14 5.97 17.27; H133 2.27 4.95 19.19; H134 5.08 3.45 19.38; H135 3.63 3.70 20.36; H136 4.06 2.06 19.75", "the surface after the step": "O50 4.24 -0.27 12.49; O53 1.58 0.88 13.78; O55 2.91 4.57 12.96; O58 1.20 6.72 12.38; Ta60 3.45 0.32 14.04; O65 0.76 3.89 13.85; O69 4.77 0.71 15.36; O70 3.31 -1.45 14.94; Ta76 1.68 5.82 13.94; Ta77 6.16 0.29 16.60; O78 3.56 2.23 13.63; O79 2.99 7.17 14.18; O80 0.15 6.53 14.97; O92 5.30 0.61 18.08; O139 2.49 5.16 15.73"}, "notes_on_the_results": {"doubts": ["The path's start lies 1.16 eV above the surface before the step. No path up to it was converged, so a higher saddle may lie there.", "By the path's start, Ta62–O111 formed too. The energies include that."]}}], "rates": {"about": "Rates are by transition-state theory, from each named method's energies on r²SCAN+rVV10's structures, with a value for each temperature. The spread is the range of the methods' logarithms. rev-vdW-DF2 and optB88-vdW are close kin, so their agreement shows little. Gases are ideal, with their translation, rigid rotation, symmetry number and spin. Calculated vibrations are r²SCAN+rVV10's harmonic ones, of the whole molecule and of the surface's light atoms that it engages. A small imaginary one counts as real, and any under 50 cm⁻¹ is raised to that. Every site is taken to cover 0.2 nm², to match the calculated one, to ignore its neighbours and to trap each molecule that strikes it while it's empty. Desorption follows from that by detailed balance. “At once” marks a constant over kT/h, about 10¹³ s⁻¹, where this theory fails and no spread is given. A reaction's rate is how fast an unreacted site is converted for good, if that were its only reaction. A layer's group that leaves as a molecule counts as lost only once it's in the gas. Tunnelling, other conformers and a weakly bound molecule's free gliding are left out, so the spread isn't the whole error. These are single steps on an ideal face, and not rates of growth.", "celsius": [150, 250, 350, 450], "reactions": [{"equation": "C₅H₇O₂* + H* → Hacac", "vibrations": "calculated", "over_its_transition_state": {"log10_prefactor_per_second_at_250_C": 13.4, "arrhenius_activation_energy_eV_at_250_C": {"r²SCAN+rVV10": 1.11, "rev-vdW-DF2": 1.02, "optB88-vdW": 1.12, "HSE06-D3(BJ)": 1.07, "ωB97M-V": 1.33}, "log10_rate_constant_per_second": {"r²SCAN+rVV10": [0.2, 2.7, 4.4, 5.7], "rev-vdW-DF2": [1.2, 3.5, 5.1, 6.2], "optB88-vdW": [0.1, 2.6, 4.3, 5.6], "HSE06-D3(BJ)": [0.6, 3.0, 4.7, 5.9], "ωB97M-V": [-2.5, 0.5, 2.6, 4.1], "spread": [3.7, 3.0, 2.5, 2.1]}}, "log10_reverse_rate_constant_per_second": {"r²SCAN+rVV10": ["at once", "at once", "at once", "at once"], "rev-vdW-DF2": ["at once", "at once", "at once", "at once"], "optB88-vdW": ["at once", "at once", "at once", "at once"], "HSE06-D3(BJ)": ["at once", "at once", "at once", "at once"], "ωB97M-V": [12.8, 12.8, 12.9, 12.9]}, "log10_rate_per_site_per_second": {"r²SCAN+rVV10": [-0.5, 2.2, 4.1, 5.4], "rev-vdW-DF2": [0.4, 3.0, 4.7, 6.0], "optB88-vdW": [-0.5, 2.2, 4.1, 5.4], "HSE06-D3(BJ)": [0.2, 2.7, 4.5, 5.8], "ωB97M-V": [-2.5, 0.5, 2.6, 4.1], "spread": [2.9, 2.5, 2.1, 1.9]}}]}, "notes_on_the_results": {"doubts": ["The layer is crowded, in that its weakest molecule gains 1.1 eV less than a lone one in r²SCAN+rVV10. Any one molecule's loss can relieve that, so a fast loss may only thin the layer."]}, "run_times": ["r²SCAN+rVV10 relaxation, with the learned potential PET-MAD choosing the steps, 2 runs (135 to 150 atoms): 111 to 463 s each on 16 vCPUs (AMD EPYC).", "r²SCAN+rVV10 single point, with a search for lower electronic states, 6 runs (135 to 150 atoms): 212 to 371 s each on 16 vCPUs (AMD EPYC, Intel Xeon).", "search for the step's paths with the learned potential PET-MAD and D3(BJ) (150 atoms): 4,864 s on 32 vCPUs (Intel Xeon).", "r²SCAN+rVV10 search for saddles and their ends in the DFT code, with the learned potential PET-MAD choosing the steps (150 atoms): 458 s on 16 vCPUs (AMD EPYC).", "r²SCAN+rVV10 relaxation of a molecule in the DFT code, with the learned potential PET-MAD choosing the steps (15 atoms): 51 s on 8 vCPUs (AMD EPYC).", "r²SCAN+rVV10 single point of a molecule in the DFT code, with a search for lower electronic states (15 atoms): 52 s on 8 vCPUs (AMD EPYC).", "rev-vdW-DF2 single point of a molecule in the DFT code, with a search for lower electronic states (15 atoms): 21 s on 8 vCPUs (AMD EPYC).", "optB88-vdW single point of a molecule in the DFT code, with a search for lower electronic states (15 atoms): 21 s on 8 vCPUs (AMD EPYC).", "HSE06-D3(BJ) single point of a molecule in the DFT code, with a search for lower electronic states (15 atoms): 27 s on 8 vCPUs (AMD EPYC).", "ωB97M-V single point of a molecule in the DFT code, with a search for lower electronic states (15 atoms): 164 s on 8 vCPUs (Intel Xeon).", "rev-vdW-DF2 single point, with a search for lower electronic states (150 atoms): 83 s on 16 vCPUs (AMD EPYC).", "optB88-vdW single point, with a search for lower electronic states (150 atoms): 100 s on 16 vCPUs (AMD EPYC).", "HSE06-D3(BJ) single point, with a search for lower electronic states (150 atoms): 21 s on one H200.", "ωB97M-V single point, with a search for lower electronic states (150 atoms): 56 s on one H100.", "rev-vdW-DF2 single points on 3 structures in the DFT code, with a search for lower electronic states (150 atoms): 302 s on 16 vCPUs (AMD EPYC).", "optB88-vdW single points on 3 structures in the DFT code, with a search for lower electronic states (150 atoms): 283 s on 16 vCPUs (AMD EPYC).", "HSE06-D3(BJ) single points on 3 structures in the DFT code, with a search for lower electronic states (150 atoms): 61 s on one H200.", "ωB97M-V single points on 3 structures in the DFT code, with a search for lower electronic states (150 atoms): 152 s on one H100.", "r²SCAN+rVV10 force constants by finite differences in the DFT code, 7 runs (135 to 150 atoms): 168 to 1,035 s each on 16 vCPUs (AMD EPYC).", "r²SCAN+rVV10 force constants by finite differences in the DFT code (15 atoms): 758 s on 8 vCPUs (Intel Xeon)."]}